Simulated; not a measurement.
{"formula": "NiPt3", "space_group": "I4/mmm", "property": "surface energy and work function", "of": {"face": "(1 0 1)", "terminations": ["Ni, with Pt at 0.86 Å beneath it as cut", "Pt, with Pt at 0.86 Å and Pt at 1.72 Å beneath it as cut"]}, "method": {"name": "r²SCAN on a slab", "program": "dft", "known_error": "In our r²SCAN tests on four faces of Fe and Ni, work functions were 0.25 to 1.0 eV too low, and Fe's mean surface energy matched measurement; other magnets' are untested."}, "notes": ["The slab was started in the crystal's magnetic order, and no other was tried at the face.", "The surface stress is rough: in our test on one face of a metal, it went from 0.8 to 1.9 N/m with the mesh and the thickness.", "The moments are sizes, for each element's outermost atoms, however deep those lie. Each is within a sphere whose radius is about 0.4 of its atom's shortest bond, so a change in that bond at the face changes the value by that alone.", "The cut breaks 36.1 Ni–Pt (2.72 to 2.73 Å) and 24.1 Pt–Pt (2.72 to 2.73 Å) bonds per nm², for the two new faces together.", "The slab's two sides differ, so its energy and stress are their means, and any pair of numbers is in the order of the terminations.", "The slab is bare and stoichiometric. A learned potential (PET-OMat) chose its cut and starting positions, from which r²SCAN relaxed it, with its middle held. A reconstruction may have been missed, and no other thickness was tried.", "The values leave out spin–orbit coupling.", "The remaining notes are on the crystal's structure and ground state.", "r²SCAN can give a metal moments that are too large, or that the real one lacks, and can choose the wrong order."], "values": {"mean_surface_energy_J_per_m2": 1.94, "work_function_eV": [4.54, 5.4], "mean_tensile_surface_stress_averaged_over_directions_N_per_m": 1.3, "outer_atoms_move_out_from_slab_middle_A": [{"Ni": -0.25}, {"Pt": -0.19}], "moment_within_spheres_of_topmost_atoms_μB": [{"Ni": 1.12, "Pt": 0.27}, {"Ni": 1.13, "Pt": 0.19}], "their_moment_within_spheres_in_the_crystal_μB": [{"Ni": 1.0, "Pt": 0.38}, {"Ni": 1.0, "Pt": 0.38}]}, "structure": {"cell": {"a": 3.852, "c": 7.719}, "sites": [["Ni", "2a", 0, 0, 0], ["Pt", "2b", 0, 0, 0.5], ["Pt", "4d", 0, 0.5, 0.25]], "relaxed_in": "r²SCAN", "starting_structure": "a calculated one from the Alexandria database", "slab": {"atoms": 12, "thickness_A": 10.3, "surface_cell": {"a": 3.85, "b": 4.72, "gamma": 114.1}}}, "ground_state": {"method": "r²SCAN", "program": "dft", "energy_above_hull_meV_per_atom": 40, "magnetic_order": "ferromagnetic"}, "notes_on_the_results": {"notes": ["Another cut of this face gives 1.92 J/m².", "The remaining notes are on the crystal's structure and ground state.", "Another structure of this formula, one built by analogy with a form of CoPt₃, in space group R-3m, lies 36 meV per atom below the crystal."]}, "run_times": {"this_property": ["The learned potential PET-OMat, first guess at the structure, which DFT may not use (4 atoms): 10 s on 4 vCPUs (AMD EPYC).", "The learned potential PET-OMat, screening and relaxations of candidate slabs, 3 runs (at most 96 atoms): from 26 s (1 face) to 1.8 min (13 faces) on 16 vCPUs (AMD EPYC), summing to 3.0 min.", "r²SCAN relaxation in a fixed cell, 4 runs (spin-polarised, cell with vacuum): from 21 s (12 atoms, 100 k-points, 4 steps) to 1.9 min (24 atoms, 40 k-points, 5 steps) on 16 vCPUs (AMD EPYC), summing to 3.9 min.", "r²SCAN single point, 5 runs (spin-polarised): from 27 s (12 atoms, 225 k-points, cell with vacuum) to 2.5 min (24 atoms, 96 k-points, cell with vacuum) on 16 vCPUs (AMD EPYC), summing to 7.3 min.", "r²SCAN single point, 3 runs (4 atoms, spin-polarised): from 81 s (4,275 k-points) to 2.8 min (3,825 k-points) on 4 vCPUs (AMD EPYC), summing to 5.9 min.", "Together these used 4.2 vCPU-hours.", "These runs were for 4 cuts of its faces together."]}}